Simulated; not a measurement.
{"formula": "SrYbSi4N7", "space_group": "P6_3mc", "property": "band gap", "method": {"name": "HSE06, without phonons or spin–orbit coupling", "program": "dft", "known_error": "We have no test on such magnets, and in our tests on 44 magnetic insulators of 3d metals HSE06 missed the measured gap by 0.7 eV on average."}, "notes": ["Spin–orbit coupling, which is left out, splits a partly filled f shell, and may change this gap markedly.", "The remaining notes are on the crystal's structure and ground state.", "r²SCAN binds trivalent Yb too weakly, by about 0.6 eV for each Yb atom beyond its usual error, and divalent YbCl₂ by 0.4, in our tests against measurement. It also puts Yb's filled 4f levels too high, which narrows the gap of a compound of divalent Yb or closes it.", "r²SCAN can choose the wrong magnetic order, or give one to a crystal that really has none."], "caution": "The crystal's structure or ground state is in some doubt; see the notes after the results.", "values": {"band_gap_eV": 3.67, "gap_type": "direct", "valence_top_at": "M", "conduction_bottom_at": "M", "least_direct_gap_eV": 3.67, "band_gap_with_spin_orbit_eV": null}, "structure": {"cell": {"a": 5.981, "c": 9.756}, "sites": [["Sr", "2b", "1/3", "2/3", 0], ["Yb", "2b", "1/3", "2/3", 0.3707], ["Si", "2a", 0, 0, 0.4464], ["Si", "6c", 0.1737, 0.8263, 0.6804], ["N", "2a", 0, 0, 0.2556], ["N", "6c", 0.154, 0.846, 0.5065], ["N", "6c", 0.4893, 0.5107, 0.7337]], "relaxed_in": "r²SCAN", "starting_structure": "a calculated one from the Materials Project"}, "ground_state": {"method": "r²SCAN", "program": "dft", "energy_above_hull_meV_per_atom": 0, "band_gap_eV": 0.47, "band_gap_with_spin_orbit_eV": 0.57, "magnetic_order": "ferromagnetic", "kind_of_order_is_decided_in_this_method": false}, "notes_on_the_results": {"notes": ["Both edges belong to the minority spin.", "HSE06 with spin–orbit coupling isn't set up here for magnets. The change that the coupling makes in r²SCAN would leave a gap of 3.77 eV, but what it does to this partly filled shell there needn't hold in HSE06.", "The remaining notes are on the crystal's structure and ground state.", "The magnetic order is undecided, since the lowest states are too close to rank with confidence.", "The gap depends on the order: in r²SCAN and on the same k-points, another state, with opposed spins and no net moment, has a gap that is 0.11 eV wider."]}, "run_times": {"this_property": ["HSE06 single point with band energies (26 atoms, 24 k-points, bands at 3 k-points, spin-polarised): 10 min on 16 vCPUs (AMD EPYC)."]}}